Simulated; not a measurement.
{"formula": "Ti3VN4", "space_group": "Pm-3m", "property": "dilute substitutional solute", "of": {"solute": "O", "on_the_site_of": "N"}, "method": {"name": "r²SCAN supercell, relaxed in a fixed cell and corrected for its strain", "program": "dft", "known_error": "In pure non-magnetic metals, plain r²SCAN missed 22 measured heats of solution by 0.13 eV on average and up to 0.5, 32 changes of volume by 0.6 Å³ and up to 3.8, with transition metals' the worst, and 18 bindings with a vacancy by 0.07 eV and up to 0.2, and all three heats at saturation were 0.3 to 0.7 eV too high; no compound was checked; no magnet was checked in this functional."}, "notes": ["One atom of O took the place of one of N in an antiferromagnetic supercell of 96 atoms that repeats every 10.3 Å, and the atoms were relaxed in the fixed cell. Each of two unlike sites was calculated.", "No site between the atoms was calculated. Each relaxation kept its starting symmetry, so a lower form with less would have been missed. Zero-point motion and the entropy of vibrations are left out.", "An element's sites are numbered in the order in which the structure lists them.", "The remaining notes are on the crystal's structure and ground state.", "r²SCAN can give a metal moments that are too large, or that the real one lacks, and can choose the wrong order."], "values": {"replaces": "N", "site": ["N", "3d", 0.5, 0, 0], "heat_of_solution_from_its_element_eV": -3.95, "chemical_potential_of_the_replaced_atom_for_that_heat_from_its_element_eV": -2.14, "heat_of_solution_at_saturation_eV": 0.25, "change_of_volume_Å3_per_solute_atom": 1.1}, "structure": {"cell": {"a": 4.22}, "sites": [["Ti", "3c", 0, 0.5, 0.5], ["V", "1a", 0, 0, 0], ["N", "1b", 0.5, 0.5, 0.5], ["N", "3d", 0.5, 0, 0]], "relaxed_in": "r²SCAN", "starting_structure": "an ordered model of a disordered alloy, made by putting other elements into a structure from the Materials Project or the Crystallography Open Database and relaxing it with the learned potential PET-OMat"}, "ground_state": {"method": "r²SCAN", "program": "dft", "energy_above_hull_meV_per_atom": 1, "magnetic_order": "antiferromagnetic"}, "notes_on_the_results": {"notes": ["Its heat of solution on N2 is −3.95 eV, counted from O₂ molecules, so dissolving it gives off heat. That is for the growth of the host that favours the solute most, with a chemical potential, counted from the element at 0 K, of −2.14 eV for N, in equilibrium with solid TiN from the Materials Project and solid V₂N from the Materials Project. It would be −3.84 eV on N1. At saturation the heat on N2 is 0.25 eV, with chemical potentials, counted from the elements at 0 K, of −4.20 eV for O and −2.14 eV for N, in equilibrium with solid TiN from the Materials Project, solid V₂N from the Materials Project and solid TiVO₃ from the Materials Project. The higher that is, the less dissolves there. The other elements' sites weren't calculated, and may be cheaper.", "Relaxing moves the nearest atoms: 4 Ti by 0.10 Å outwards on average; 2 V by 0.06 Å outwards on average. By the cell's stress and the host's bulk modulus, each atom of O would swell the crystal by 1.1 Å³, or 12% of a mean atom's volume. The O has next to no moment."]}, "run_times": {"this_property": ["Choice of a supercell: 2 s on 16 vCPUs (AMD EPYC).", "r²SCAN single point, 4 runs (spin-polarised): from 32 s (16 atoms, 1,152 k-points) to 11 min (96 atoms, 192 k-points) on 16 vCPUs (AMD EPYC), summing to 12 min.", "r²SCAN single point (96 atoms, 192 k-points, spin-polarised): 10 min on 32 vCPUs (AMD EPYC).", "r²SCAN relaxation in a fixed cell, 4 runs (96 atoms, 3×3×3 k-mesh, spin-polarised): from 3.1 min (5 steps) to 6.4 min (6 steps) on 16 vCPUs (AMD EPYC), summing to 19 min.", "Together these used 14 vCPU-hours.", "Its runs, timed or not, include those on the perfect crystal, but not any shared ones behind its elements' energies and its competing phases."]}}